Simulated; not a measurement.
{"formula": "WTe2", "space_group": "Pmn2_1", "property": "band gap", "method": {"name": "HSE06, without phonons or spin–orbit coupling, but for the values that name the coupling", "program": "dft", "known_error": "In our tests HSE06 closed several narrow gaps, of up to 0.3 eV, and an optical one of 0.75 eV. A zero can also be false where the real crystal has a lower symmetry."}, "notes": ["The calculation keeps the crystal's symmetry, so it could miss a gap that needs orbitals or charges to order, or atoms to pair."], "caution": "The crystal's structure or ground state is in some doubt; see the notes after the results.", "values": {"band_gap_eV": 0.0, "band_gap_with_spin_orbit_eV": 0.0}, "measured": ["Measured on WTe2 (1T' monolayer, Pmn21): band gap 0.06 eV (monolayer, film, ARPES).", "Measured on WTe2 (1T' monolayer, Pmn21): band gap 0.06 eV (monolayer, film, doped, ARPES)."], "structure": {"cell": {"a": 3.5, "b": 6.278, "c": 14.379}, "sites": [["W", "2a", 0, 0.0565, 0], ["W", "2a", 0, 0.5882, 0.4852], ["Te", "2a", 0, 0.1921, 0.3914], ["Te", "2a", 0, 0.3144, 0.8481], ["Te", "2a", 0, 0.6603, 0.0938], ["Te", "2a", 0, 0.8453, 0.6372]], "relaxed_in": "r²SCAN+rVV10", "starting_structure": "a calculated one from the Materials Project"}, "ground_state": {"method": "r²SCAN+rVV10", "program": "dft", "energy_above_hull_meV_per_atom": 0, "band_gap_eV": 0.0, "band_gap_with_spin_orbit_eV": 0.0, "magnetic_order": "none"}, "notes_on_the_results": {"notes": ["The valence and conduction bands overlap, by at least 0.17 eV.", "When HSE06 is made self-consistent with spin–orbit coupling, any gap is still under 0.05 eV.", "The remaining notes are on the crystal's structure and ground state.", "The ground state's bands, in r²SCAN+rVV10, touch or overlap only slightly, and that functional can close a real gap."]}, "run_times": {"this_property": ["HSE06 single point with band energies (12 atoms, 64 k-points, bands at 4 k-points): 3.0 min on 16 vCPUs (AMD EPYC).", "HSE06 single point (12 atoms, 64 k-points): 3.2 min on 16 vCPUs (Intel Xeon).", "HSE06+SOC single point with band energies (12 atoms, 64 k-points, bands at 3 k-points): 1.7 h on 16 vCPUs (AMD EPYC).", "Together these used 28 vCPU-hours."]}}